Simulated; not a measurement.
{"formula": "BaPd6Au6", "space_group": "Immm", "property": "relaxed structure and formation energy", "method": {"name": "r²SCAN", "program": "dft", "known_error": "On alloys and other crystals with few anions or none in our tests, it missed measured formation enthalpies by 0.05 eV per atom and volumes by 1.5% on average. Its competing phases and elements may have used any of our builds. Put on one zero, their energies agreed within 0.13 meV per atom in nine of ten, but about one magnetic run in fifty ended in another state."}, "notes": ["A learned potential took the relaxation's first steps, and DFT finished it. No distortion of lower symmetry was looked for, except any that an order of spins or orbitals brings, so the crystal may be unstable against one.", "The values with spin–orbit coupling rest on a further run, with no atom moved. All the others leave it out.", "The hull is built from a list of measured and predicted phases of these elements, in the same method. Most of those were relaxed by a learned potential and then loosely by DFT, which in a few left the potential's cell as it was.", "In our tests the cohesive energies of 22 transition metals missed by 0.4 eV per atom on average, and a compound carries its elements' errors in proportion.", "The states at the Fermi level are averaged over about 0.1 eV.", "A label such as Pd1 counts that element's sites, in the structure's order.", "The formation energy is relative to bcc Ba, fcc Pd (ferromagnetic in r²SCAN, unlike the real metal; the moments lower that metal by about 10 meV per Pd atom) and fcc Au.", "Our list of phases has no other structure of this formula, so none was compared."], "structure": {"cell": {"a": 5.432, "b": 9.336, "c": 9.346}, "sites": [["Ba", "2a", 0, 0, 0], ["Pd", "4h", 0, 0.2674, 0.5], ["Pd", "8k", 0.25, 0.25, 0.25], ["Au", "4g", 0, 0.3439, 0], ["Au", "4i", 0, 0, 0.3511], ["Au", "4j", 0.5, 0, 0.2196]], "relaxed_in": "r²SCAN", "before_relaxation": {"source": "a calculated one from the Alexandria database", "space_group": "Immm", "cell": {"a": 5.476, "b": 9.437, "c": 9.453}, "sites": [["Ba", "2a", 0, 0, 0], ["Pd", "4h", 0, 0.2673, 0.5], ["Pd", "8k", 0.25, 0.25, 0.25], ["Au", "4g", 0, 0.345, 0], ["Au", "4i", 0, 0, 0.3513], ["Au", "4j", 0.5, 0, 0.2185]]}}, "values": {"formation_energy_eV_per_atom": -0.247, "energy_above_hull_meV_per_atom": 69, "cohesive_energy_eV_per_atom": 3.88, "band_gap_eV": 0.0, "states_at_fermi_level_per_eV_per_atom": 0.47, "unenhanced_sommerfeld_coefficient_mJ_per_K2_per_mol_of_atoms": 1.12, "density_g_per_cm3": 13.72, "volume_Å3_per_atom": 18.23, "magnetic_order": "none", "formation_energy_with_spin_orbit_eV_per_atom": -0.244, "band_gap_with_spin_orbit_eV": 0.0, "states_at_fermi_level_with_spin_orbit_per_eV_per_atom": 0.49, "dimensions_of_bonding": 3, "is_polar": false, "nearest_neighbours_Å": {"Pd–Pd": 2.71, "Pd–Au": 2.72, "Au–Au": 2.78, "Ba–Au": 3.21}, "neighbours": {"Ba": "8 Au (2 at 3.21, 2 at 3.28 and 4 at 3.40 Å) and 12 Pd (4 at 3.48 and 8 at 3.57 Å)", "Pd1": "4 Pd at 2.71 Å, 6 Au (2 at 2.86, 2 at 2.91 and 2 at 2.99 Å) and 2 Ba at 3.48 Å [distorted icosahedron]", "Pd2": "4 Pd (2 at 2.71 and 2 at 2.72 Å), 6 Au (2 at 2.72, 2 at 2.84 and 2 at 2.86 Å) and 2 Ba at 3.57 Å [icosahedron]", "Au1": "6 Pd (4 at 2.84 and 2 at 2.91 Å), 7 Au (1 at 2.91, 2 at 3.00 and 4 at 3.38 Å) and 1 Ba at 3.21 Å", "Au2": "7 Au (1 at 2.78, 2 at 2.98 and 4 at 3.38 Å), 6 Pd at 2.86 Å and 1 Ba at 3.28 Å", "Au3": "6 Pd (4 at 2.72 and 2 at 2.99 Å), 4 Au (2 at 2.98 and 2 at 3.00 Å) and 2 Ba at 3.40 Å [distorted icosahedron]"}, "lowest_mixture_of_other_formulas": [{"formula": "PdAu", "space_group": "I4_1/amd", "share_of_atoms": 0.538, "formation_energy_eV_per_atom": -0.111, "structure_is_from": "our own calculations"}, {"formula": "Ba2Pd5Au5", "space_group": "Pmmm", "share_of_atoms": 0.462, "formation_energy_eV_per_atom": -0.554, "structure_is_from": "OQMD"}], "energy_above_that_mixture_meV_per_atom": 69}, "notes_on_the_results": {"notes": ["No lower state came from starting with parallel spins."]}, "run_times": {"relaxation_and_ground_state": ["The learned potential PET-MAD, first guess at the structure, which DFT may not use (13 atoms): 14 s on 4 vCPUs (AMD EPYC).", "r²SCAN single point, 2 runs (13 atoms): 26 s (160 k-points, light settings) and 27 s (45 k-points, spin-polarised) on 4 vCPUs (Intel Xeon).", "r²SCAN single point, 3 runs (13 atoms): from 13 s (360 k-points) to 18 s (160 k-points, spin-polarised, light settings) on 16 vCPUs (Intel Xeon), summing to 48 s.", "r²SCAN relaxation, 2 runs (13 atoms): 17 s (160 k-points, 5 steps) and 24 s (360 k-points, 4 steps) on 16 vCPUs (Intel Xeon).", "r²SCAN single point with band energies (13 atoms, 180 k-points, bands at 145 k-points): 33 s on 16 vCPUs (Intel Xeon).", "r²SCAN single point with density of states (13 atoms, 81 k-points, 648-point k-mesh for the density of states): 24 s on 16 vCPUs (Intel Xeon).", "r²SCAN+SOC single point with density of states (13 atoms, 81 k-points, 648-point k-mesh for the density of states): 86 s on 16 vCPUs (Intel Xeon).", "Together these used 66 vCPU-minutes."]}}